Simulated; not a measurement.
{"formula": "CeY3Ru3", "space_group": "R3m", "property": "Bader charges", "method": {"name": "r²SCAN, with Bader's analysis of the density", "program": "our DFT code", "known_error": "In our tests on over 100 crystals, our DFT code's and VASP's mean charges of an element differed by 0.01 e in the median, and by about 0.3 e at most, in perchlorates, where our DFT code's match a calculation with all the electrons."}, "notes": ["A Bader charge is not an oxidation state: in a salt it's usually smaller, and in an alloy it also counts how the atoms share the space.", "Our own script averages the atoms' charges, and gives any maximum of the density on a bond between two like atoms of a non-metal or metalloid to those atoms.", "Electrons between the atoms, as in an electride, count as an atom's unless the density has a maximum there.", "The remaining notes are on the crystal's structure and ground state.", "r²SCAN leaves the 4f electron of trivalent Ce at the Fermi level, which can make an insulator a metal. A partly filled 4f shell has several states in r²SCAN, and a calculation can end in one that is up to 0.1 eV per atom above the lowest."], "caution": "The crystal's structure or ground state is in some doubt; see the notes after the results.", "values": {"mean_charges_e": {"Ce": 0.87, "Y": 1.44, "Ru": -1.73}, "mean_basin_volumes_Å3": {"Ce": 21.4, "Y": 16.7, "Ru": 27.3}}, "structure": {"cell": {"a": 9.41, "c": 6}, "sites": [["Ce", "3a", 0, 0, 0], ["Y", "9b", 0.1369, 0.8631, 0.4617], ["Ru", "9b", 0.1552, 0.8448, 0.9464]], "relaxed_in": "r²SCAN", "starting_structure": "a calculated one from the Alexandria database"}, "ground_state": {"method": "r²SCAN", "program": "our DFT code", "energy_above_hull_meV_per_atom": 18, "magnetic_order": "none"}, "notes_on_the_results": {"notes": ["The remaining notes are on the crystal's structure and ground state.", "Another structure of this formula, one built by analogy with a form of Y₃Ru₃Al, in space group Cmcm, lies 9 meV per atom below the crystal."]}, "run_times": {"this_property": ["Our DFT code, r²SCAN single point with Bader charges (7 atoms, 9×9×9 k-mesh): 68 s on 4 vCPUs (Intel Xeon)."]}}